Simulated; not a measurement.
{"formula": "BaCe(PO4)2", "space_group": "C2/c", "property": "band gap", "method": {"name": "HSE06, without phonons or spin–orbit coupling, but for the values that name the coupling", "program": "dft", "known_error": "In our three tests on gaps that end in an empty f level, HSE06 without spin–orbit coupling lay 0 to 1.1 eV above the measured optical gap."}, "notes": ["The change that spin–orbit coupling makes to the gap is from HSE06 made self-consistent with it."], "values": {"band_gap_eV": 3.11, "gap_type": "direct", "valence_top_at": "Γ", "conduction_bottom_at": "Γ", "least_direct_gap_eV": 3.11, "band_gap_with_spin_orbit_eV": 2.98, "least_direct_gap_with_spin_orbit_eV": 2.98}, "structure": {"cell": {"a": 12.681, "b": 5.389, "c": 9.484, "beta": 102.26}, "sites": [["Ba", "4c", 0.25, 0.25, 0], ["Ce", "4e", 0, 0.175, 0.25], ["P", "8f", 0.0892, 0.2647, 0.6098], ["O", "8f", 0.0294, 0.1845, 0.9093], ["O", "8f", 0.108, 0.479, 0.1816], ["O", "8f", 0.1238, 0.2803, 0.4637], ["O", "8f", 0.1533, 0.0582, 0.7044]], "relaxed_in": "r²SCAN", "starting_structure": "a guess, made by putting other elements into another crystal's structure, and relaxing or resizing it with learned potentials"}, "ground_state": {"method": "r²SCAN", "program": "dft", "energy_above_hull_meV_per_atom": 0, "band_gap_eV": 1.74, "magnetic_order": "none"}, "run_times": {"this_property": ["HSE06 single point with band energies, 2 runs (24 atoms): 3.3 min (16 k-points, bands at 4 k-points) and 4.3 min (30 k-points, bands at 5 k-points) on 16 vCPUs (Intel Xeon).", "r²SCAN+SOC single point with band energies (24 atoms, 24 k-points, with a search for the band edges over many further k-points): 40 s on 16 vCPUs (Intel Xeon).", "HSE06+SOC single point (24 atoms, 16 k-points): 14 min on 16 vCPUs (Intel Xeon).", "Together these used 6.0 vCPU-hours."]}}